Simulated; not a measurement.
{"formula": "CaZrV2O8", "space_group": "I-4m2", "property": "lattice thermal conductivity", "of": {"temperature_K": 600}, "method": {"name": "the phonons' Boltzmann equation with three-phonon, four-phonon and isotope scattering, and wave-like tunnelling between branches, on forces from r²SCAN", "program": "The DFT code, phono3py 4.13 and FourPhonon 1.3, with our own scripts for the force constants", "known_error": "In our test of r²SCAN near 300 K on 7 crystals with such strongly damped phonons, it was typically a factor of 1.4 from the measured value, and mostly too low."}, "notes": ["The crystal is taken as perfectly ordered, and any mixing of its elements on one kind of site, as in a solid solution, would usually lower the conductivity, and greatly if their masses differ widely.", "The conductivity is a mean over directions, for the perfect lattice as it is at 0 K, whether or not that survives to this temperature.", "The force constants were fitted to the forces in 118 randomly displaced supercells, with Born charges found by perturbation theory with r²SCAN.", "The strongest bonds set the cubic forces' share, which says little of a loosely held atom.", "The carriers' medians are weighted by the heat that each mode carries, and that of the free path needn't be the product of the other two. These medians follow whichever modes still carry the heat, so more scattering can raise them.", "Branches are counted from the lowest at each wavevector.", "The phonons' mesh has 686 wavevectors, and a listed mode's share of the heat is that of all its equivalent wavevectors together. The modes nearest Γ also stand for the longer waves that the mesh misses, so their shares, and those of the lowest frequencies, depend on the mesh. The four-phonon rates are sampled at random, so the lifetime and share of a mode that is scattered mostly that way can be far off.", "Tunnelling between branches is in the conductivity, and is left out of the shares of the heat and of the medians.", "An element's sites are numbered in the order in which the structure lists them.", "Wavevectors q are in the reciprocal axes of the conventional cell.", "The remaining notes are on the crystal's structure and ground state.", "In our tests on thirteen oxides of pentavalent V, the gap in r²SCAN was from 13% narrower than the measured one to 30% wider, and more often wider."], "caution": "Some of these results are doubtful; see the notes after them.", "values": {"conductivity_W_per_m_K": 3.1, "conductivity_by_axis_W_per_m_K": {"a": 2.7, "b": 2.7, "c": 3.9}, "isotopically_pure_conductivity_W_per_m_K": 3.1, "conductivity_in_100_nm_grains_W_per_m_K": 2.9, "conductivity_by_axis_within_one_100_nm_grain_W_per_m_K": {"a": 2.5, "b": 2.5, "c": 3.6}, "frequency_below_which_heat_is_carried_in_100_nm_grains_cm-1": {"50%": 93, "90%": 332}, "percent_of_heat_by_the_lowest_three_branches_in_100_nm_grains": 61, "lattice_thermal_diffusivity_mm2_per_s": 1.0, "isochoric_heat_capacity_MJ_per_m3_K": 2.98, "heat_carriers": {"median_free_path_nm": 6.3, "median_speed_km_per_s": 3.4, "median_lifetime_ps": 1.4, "percent_of_heat_capacity_that_carries_half_the_heat": 1.6}, "frequency_below_which_heat_is_carried_cm-1": {"50%": 88, "90%": 308}, "percent_of_heat_by_frequency_cm-1": {"0 to 100": 57, "100 to 200": 24, "200 to 300": 8, "300 to 400": 4, "400 to 500": 0, "500 to 600": 0, "600 to 700": 0, "700 to 800": 0, "800 to 900": 4, "over 900": 1}, "percent_of_heat_by_branch": {"1": 28, "2": 21, "3": 16, "4": 4, "5": 2, "6": 3, "7 to 36": 25}, "modes_that_carry_the_most_heat": [{"branch": 3, "at": "q = (1/7, 0, 1/7)", "equivalent_wavevectors": 8, "frequency_cm-1": 82, "speed_km_per_s": 8.0, "lifetime_ps": 2.4, "percent_of_heat": 3.5}, {"branch": 1, "at": "q = (1/7, 0, 0)", "equivalent_wavevectors": 4, "frequency_cm-1": 16, "speed_km_per_s": 2.3, "lifetime_ps": 52, "percent_of_heat": 3.3}, {"branch": 3, "at": "q = (1/7, 0, 0)", "equivalent_wavevectors": 4, "frequency_cm-1": 54, "speed_km_per_s": 7.7, "lifetime_ps": 4.3, "percent_of_heat": 3.0}, {"branch": 1, "at": "q = (1/7, 0, 1/7)", "equivalent_wavevectors": 8, "frequency_cm-1": 31, "speed_km_per_s": 3.1, "lifetime_ps": 10, "percent_of_heat": 2.2}, {"branch": 2, "at": "q = (1/7, 0, 0)", "equivalent_wavevectors": 4, "frequency_cm-1": 24, "speed_km_per_s": 3.5, "lifetime_ps": 15, "percent_of_heat": 2.2}, {"branch": 2, "at": "q = (1/7, 0, 1/7)", "equivalent_wavevectors": 8, "frequency_cm-1": 51, "speed_km_per_s": 5.1, "lifetime_ps": 3.6, "percent_of_heat": 2.1}, {"branch": 1, "at": "q = (2/7, 1/7, 1/7)", "equivalent_wavevectors": 16, "frequency_cm-1": 61, "speed_km_per_s": 4.7, "lifetime_ps": 2.6, "percent_of_heat": 1.9}, {"branch": 3, "at": "q = (0, 0, 1/7)", "equivalent_wavevectors": 2, "frequency_cm-1": 72, "speed_km_per_s": 9.1, "lifetime_ps": 3.1, "percent_of_heat": 1.9}], "heat_capacity_weighted_anharmonic_linewidth_percent_of_frequency": 5.8, "cubic_forces_at_classical_thermal_displacements_percent_of_harmonic": 19, "four_phonon_percent_of_heat_carrying_phonons_scattering": 18, "tunnelling_percent_of_conductivity": 27}, "structure": {"cell": {"a": 7.011, "c": 6.143}, "sites": [["Ca", "2a", 0, 0, 0], ["Zr", "2c", 0, 0.5, 0.25], ["V", "2b", 0, 0, 0.5], ["V", "2d", 0, 0.5, 0.75], ["O", "8i", 0.1964, 0, 0.6649], ["O", "8i", 0.3219, 0, 0.0612]], "relaxed_in": "r²SCAN", "starting_structure": "a calculated one from the Materials Project"}, "ground_state": {"method": "r²SCAN", "program": "dft", "energy_above_hull_meV_per_atom": 0, "magnetic_order": "none"}, "notes_on_the_results": {"notes": ["The conductivity would be 21% higher without four-phonon scattering, and unchanged in the relaxation-time approximation.", "Our own correction for the longest sound waves, which phono3py's mesh samples poorly, gives 8% of the conductivity.", "The grains' walls are taken to scatter every phonon. The conductivity in grains includes 0.84 W/(m K) of tunnelling, which was calculated again with the walls' scattering added to the modes' widths. The values by axis within one grain include tunnelling.", "Tunnelling isn't calculated again for the mean values without four-phonon scattering and with one isotope of each element, but is held at 0.84 W/(m K).", "By the fitted force constants, the lowest optical mode at Γ is 88 cm⁻¹, moving the atoms mostly perpendicular to c, with 100% of its kinetic energy on O (60% on O2 and 40% on O1); and the lowest mode of the waves that double the cell, at the zone-boundary point q = (0, 0, 1), is 66 cm⁻¹, moving the atoms mostly perpendicular to c, with 31% of its kinetic energy on O (20% on O2 and 11% on O1), 31% on V (18% on V2 and 12% on V1), 26% on Zr and 12% on Ca. A mode can be low because its atoms are heavy, so these shares needn't show which atom is held most loosely.", "At 600 K its phonons are strongly damped. Heat then also shifts their frequencies, which is left out, and can change the value by a third or more.", "A separate calculation of its harmonic spectrum, by frozen waves, found no imaginary mode at its own wavevectors."]}, "run_times": {"this_property": ["Drawing of randomly displaced supercells: 2 s on 4 vCPUs (AMD EPYC).", "r²SCAN single point, 62 runs: from 12 s (36 atoms, 2×2×2 k-mesh) to 24 s (48 atoms, 9 k-points) on 4 vCPUs (AMD EPYC), summing to 20 min.", "r²SCAN single point, 60 runs: from 8 s (60 atoms, 6 k-points) to 15 s (60 atoms, 12 k-points) on 16 vCPUs (AMD EPYC), summing to 11 min.", "r²SCAN DFPT permittivity and Born charges with their ground state (12 atoms, 5×5×5 k-mesh, further k-points of its own for the field's response): 16 s on 4 vCPUs (Intel Xeon 6975P-C).", "phono3py and FourPhonon, phonon Boltzmann transport with three-phonon scattering and randomly sampled four-phonon processes, after a fit of force constants to given forces (12 atoms, 686 three-phonon q-points): 4.4 min on 16 vCPUs (AMD EPYC).", "Together these used 5.3 vCPU-hours."]}}